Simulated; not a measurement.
{"formula": "LaIr2O6", "space_group": "P-31m", "property": "Bader charges", "method": {"name": "r²SCAN, with Bader's analysis of the density", "program": "our DFT code", "known_error": "In our tests on over 100 crystals, our DFT code's and VASP's mean charges of an element differed by 0.01 e in the median, and by about 0.3 e at most, in perchlorates, where our DFT code's match a calculation with all the electrons."}, "notes": ["A Bader charge is not an oxidation state: in a salt it's usually smaller, and in an alloy it also counts how the atoms share the space.", "Our own script averages the atoms' charges, and gives any maximum of the density on a bond between two like atoms of a non-metal or metalloid to those atoms.", "The values leave out spin–orbit coupling.", "The remaining notes are on the crystal's structure and ground state.", "The ground state's two gaps alone don't show whether spin–orbit coupling has inverted the bands.", "With spin–orbit coupling a gap in r²SCAN is usually too narrow, unless the bands are inverted, so it needn't be nearer the real one than the gap without.", "The magnetic orders were compared without spin–orbit coupling, which is strong on Ir, and can change which is lowest.", "r²SCAN can choose the wrong magnetic order, or give one to a crystal that really has none."], "caution": "The crystal's structure or ground state is in some doubt; see the notes after the results.", "values": {"mean_charges_e": {"La": 2.28, "Ir": 1.91, "O": -1.02}, "mean_basin_volumes_Å3": {"La": 19.4, "Ir": 12.0, "O": 13.2}}, "structure": {"cell": {"a": 5.264, "c": 5.112}, "sites": [["La", "1a", 0, 0, 0], ["Ir", "2d", "1/3", "2/3", 0.5], ["O", "6k", 0.3663, 0, 0.2927]], "relaxed_in": "r²SCAN", "starting_structure": "a calculated one from the Alexandria database"}, "ground_state": {"method": "r²SCAN", "program": "our DFT code", "energy_above_hull_meV_per_atom": 56, "magnetic_order": "antiferromagnetic"}, "notes_on_the_results": {"notes": ["The remaining notes are on the crystal's structure and ground state.", "Without a U, the gap in r²SCAN of a compound with moments on an open d shell can be several times too narrow."]}, "run_times": {"this_property": ["Our DFT code, r²SCAN single point with Bader charges (18 atoms, 500 k-points, spin-polarised): 30 s on 16 vCPUs (AMD EPYC)."]}}